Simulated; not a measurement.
{"formula": "HgZn3S4", "space_group": "Pmn2_1", "property": "Bader charges", "method": {"name": "r²SCAN, with Bader's analysis of the density", "program": "our DFT code", "known_error": "In our tests on over 100 crystals, our DFT code's and VASP's mean charges of an element differed by 0.01 e in the median, and by about 0.3 e at most, in perchlorates, where our DFT code's match a calculation with all the electrons."}, "notes": ["A Bader charge is not an oxidation state: in a salt it's usually smaller, and in an alloy it also counts how the atoms share the space.", "Our own script averages the atoms' charges, and gives any maximum of the density on a bond between two like atoms of a non-metal or metalloid to those atoms.", "The values leave out spin–orbit coupling.", "The remaining notes are on the crystal's structure and ground state.", "The gap in r²SCAN is typically 20 to 30% too narrow, by our tests."], "structure": {"cell": {"a": 7.788, "b": 6.739, "c": 6.4}, "sites": [["Hg", "2a", 0, 0.1646, 0], ["Zn", "2a", 0, 0.8254, 0.495], ["Zn", "4b", 0.2494, 0.3358, 0.4933], ["S", "2a", 0, 0.1605, 0.3981], ["S", "2a", 0, 0.8086, 0.86], ["S", "4b", 0.2352, 0.657, 0.3584]], "relaxed_in": "r²SCAN", "starting_structure": "a calculated one from the Alexandria database"}, "values": {"mean_charges_e": {"Hg": 0.6, "Zn": 0.97, "S": -0.88}, "mean_basin_volumes_Å3": {"Hg": 24.0, "Zn": 13.2, "S": 26.1}}, "ground_state": {"method": "r²SCAN", "program": "our DFT code", "energy_above_hull_meV_per_atom": 16, "magnetic_order": "none"}, "run_times": {"this_property": ["Our DFT code, r²SCAN single point with Bader charges (16 atoms, 120 k-points): 43 s on 4 vCPUs (AMD EPYC)."]}}